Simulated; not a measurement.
{"material": "amorphous Ge₂₅Se₄₆S₂₉", "nominal_atomic_percent": {"Ge": 25.0, "S": 29.0, "Se": 46.0}, "how_its_cells_were_made": "A learned potential (a NEP) cooled 6 melts of about 100 atoms (starting temperature 1200 K) at 0.7 K/ps, under 0.3 GPa, and another, PET-MAD, annealed them. VASP, in r²SCAN+rVV10 without spin, then relaxed each glass's atoms and volume at 0 K. The melts were cooled under a load, which was chosen to bring six trial glasses near their measured densities. So fast a quench leaves more disorder than a real glass has, and the composition may really crystallise or unmix.", "cell": "Number 4 of 6. One cell's values scatter about the glass's.", "atoms_in_the_cell": {"Ge": 25, "S": 29, "Se": 46}, "structure": {"method": "A learned potential's quench, last relaxed in r²SCAN+rVV10 by our DFT code.", "cubic_cell_side_angstrom": 14.4, "positions_angstrom": {"Ge": [[6.09, 12.93, 0.41], [1.99, 11.92, 8.02], [12.12, 6.48, 11.0], [1.55, 12.63, 5.13], [13.3, 8.45, 13.86], [1.35, 7.06, 5.68], [3.12, 1.19, 3.29], [2.93, 4.63, 7.4], [9.36, 2.32, 7.49], [10.16, 5.69, 13.15], [7.1, 1.38, 2.31], [12.97, 14.34, 1.24], [9.46, 10.55, 8.74], [12.68, 2.74, 2.01], [9.43, 9.26, 5.62], [7.4, 10.4, 2.54], [9.24, 3.29, 1.33], [1.84, 3.75, 1.52], [12.2, 4.02, 8.51], [14.4, 11.4, 1.79], [4.8, 9.86, 1.52], [4.77, 12.64, 9.57], [6.62, 2.72, 9.41], [5.38, 5.45, 11.43], [8.12, 13.92, 9.0]], "S": [[7.75, 12.52, 1.86], [3.23, 8.52, 13.22], [11.27, 9.83, 9.85], [8.79, 12.14, 10.17], [9.69, 0.11, 7.51], [6.78, 12.47, 12.72], [1.13, 4.88, 6.07], [7.51, 8.53, 6.49], [0.6, 13.45, 1.18], [12.3, 11.5, 2.52], [1.19, 7.53, 3.5], [12.51, 6.21, 8.83], [3.38, 7.78, 6.32], [5.48, 10.11, 3.66], [6.28, 0.48, 4.23], [11.11, 7.77, 5.81], [12.41, 0.87, 3.2], [9.94, 6.95, 11.31], [12.96, 1.8, 14.4], [4.66, 13.89, 3.51], [2.61, 3.24, 12.52], [2.38, 1.62, 1.22], [7.17, 2.69, 7.25], [6.32, 6.86, 12.92], [11.09, 4.31, 2.06], [10.3, 3.21, 9.33], [6.83, 9.37, 0.68], [3.32, 11.78, 6.22], [2.79, 13.62, 9.24]], "Se": [[0.36, 10.3, 14.11], [4.95, 13.38, 11.81], [10.08, 7.2, 0.61], [13.68, 6.5, 0.77], [13.81, 8.07, 11.55], [8.59, 3.95, 13.51], [14.35, 12.45, 6.93], [2.15, 5.41, 9.5], [12.5, 11.61, 9.61], [7.87, 1.16, 10.69], [1.58, 4.75, 13.76], [14.13, 3.2, 9.62], [3.57, 2.34, 7.38], [1.35, 0.56, 4.75], [12.22, 4.67, 12.51], [4.63, 5.96, 6.43], [8.17, 8.51, 8.61], [14.13, 0.93, 9.03], [3.36, 8.07, 0.98], [13.45, 7.63, 2.86], [5.72, 0.88, 0.45], [12.82, 9.17, 5.44], [0.06, 8.6, 6.98], [11.48, 12.54, 0.75], [0.02, 4.01, 3.01], [3.72, 4.77, 2.51], [10.2, 3.36, 5.56], [4.28, 2.31, 9.61], [9.9, 11.36, 6.58], [12.46, 3.43, 6.22], [1.42, 10.82, 3.6], [11.0, 9.11, 14.06], [11.88, 13.31, 11.22], [4.58, 10.28, 9.11], [5.27, 8.72, 12.39], [3.86, 6.84, 10.21], [3.96, 11.88, 0.64], [4.79, 3.51, 12.73], [4.04, 3.18, 4.23], [9.31, 0.95, 1.56], [9.43, 9.48, 3.28], [7.36, 3.7, 2.74], [14.02, 14.18, 11.08], [6.17, 13.39, 7.8], [2.28, 10.03, 9.46], [7.3, 4.84, 10.2]]}}, "density": {"method": "The volume that VASP's r²SCAN+rVV10 gave after the learned potential's quench.", "known_error": "It was about 4% under the measured density in 32 chalcogenide glasses and films.", "g_per_cm3": 3.55}, "thermal_conductivity": {"method": "Calculated by the harmonic theory of Allen and Feldman, in r²SCAN+rVV10 without spin, by our plane-wave PAW DFT code. That relaxed the cell's atoms again at its volume, to 0.003 eV/Å, and found its force constants by perturbation theory, at 300 eV and Γ. They were interpolated to 4×4×4 wavevectors, with the long-ranged forces of the Born charges. A mode's diffusivity sums its couplings to the others by the heat flux, and we gave that sum's delta function a Gaussian's standard deviation of 0.48 meV, which is four spacings of the lower half of the modes. The modes have Bose–Einstein statistics, and the structure is frozen at every temperature. Anharmonicity, the long free paths of sound waves, any electrons' heat and a film's interfaces are left out.", "known_error": "It usually reads low, and it failed its check on changes. For about 35 chalcogenide glasses and films at room temperature, it gave a median of about 0.75 of the measured value, and 0.6 to 1.15 for eight in ten. Most bulk selenides read about 0.7, as did Ge₂Sb₂Te₅, the best-measured film, while one laboratory's films and two Te-rich glasses mostly read high. It followed the changes among bulk Ge–Ga–Se glasses, but among like tellurides it did worse than assuming none. Other temperatures are unchecked, and many such glasses soften or crystallise below 600 K.", "at_300_k_w_per_m_k": 0.133, "along_x_y_and_z_at_300_k_w_per_m_k": [0.131, 0.14, 0.127], "by_temperature_w_per_m_k": {"100 K": 0.117, "150 K": 0.125, "200 K": 0.129, "250 K": 0.131, "300 K": 0.133, "400 K": 0.134, "500 K": 0.135, "600 K": 0.135}}, "dielectric_response": {"method": "Perturbation theory in r²SCAN+rVV10 by our DFT code, on one shifted k-point, with the ions' part from the harmonic modes at Γ. One soft mode can dominate that part in a cell.", "known_error": "These weren't checked against measurements, and defect levels in a quenched cell's gap can inflate them. In 99 chalcogenide cells the electronic constant was a median 6% above that of a method in VASP, and the static one 9%.", "electronic_dielectric_constant": 5.35, "static_dielectric_constant": 6.82, "mean_born_charges_e": {"Ge": 2.41, "S": -1.09, "Se": -0.62}}, "run_times": ["r²SCAN+rVV10 relaxation, perturbation theory with a field and Allen–Feldman sums in our DFT code (100 atoms): 974 s on 16 vCPUs (AMD EPYC)."]}